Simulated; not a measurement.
{"formula": "BaZnSn2", "space_group": "Cmcm", "property": "orbital make-up of the electronic states", "method": {"name": "r²SCAN, with Löwdin's projections of the states", "program": "our DFT code", "known_error": "In our tests on 61 crystals, our DFT code and VASP agreed within 0.05 eV on a centre and 1 point on a share nine times in ten, but another choice of orbitals often changes a share by 10 to 60% of itself, and typically moves a centre by 0.1 eV, or by 0.3 for an early metal's d and 0.7 for a metal's p."}, "notes": ["Our DFT code projects the states on free atoms' orbitals, made orthogonal by Löwdin's method, and our own script averages over energy, so counts and shares are approximate.", "A shell's centre is the mean energy of the middle 80% of its filled states, over all its element's atoms, and its marks are the means around their 10% and 90% points. Its count includes its share of the bonds, so a formally empty shell has one too.", "In our tests against measurement (in arXiv:1505.05245 and arXiv:2007.11150), r²SCAN put the d states of Zn and Cd 1.6 to 3.2 eV too high.", "Energies are from the Fermi level, and states are counted down to −17 eV. A shell may have gaps between its marks, so its centre is a mean and needn't be a level. Weight in a distant band can pull a mark far out, and the centre too.", "Densities of states are of both spins, and are converged to about 5%, except beside narrow peaks and in dips. Those at the Fermi level are averaged over about 0.1 eV, so beside a steep edge they take in its tail.", "The rest of the states lies in shells that aren't named, such as most elements' outer s, or in no orbital, as between the atoms. Most metals' empty p shells aren't projected on, so their neighbours' counts and shares take in part of that weight.", "The empty d shell of Ba is projected on for the shares, and not for the counts.", "The d shell of Ba is wide enough to take in part of the neighbours' states, so its weight at the Fermi level can be too high.", "These states are calculated without spin–orbit coupling, which would split Ba 5p and Sn 5p."], "structure": {"cell": {"a": 5.058, "b": 19.381, "c": 4.759}, "sites": [["Ba", "4c", 0, 0.1061, 0.25], ["Zn", "4c", 0, 0.3213, 0.25], ["Sn", "4c", 0, 0.4587, 0.25], ["Sn", "4c", 0, 0.751, 0.25]], "relaxed_in": "r²SCAN", "starting_structure": "a calculated one from the Alexandria database"}, "values": {"filled_shells": {"Ba 5p": {"electrons_per_atom": 6.0, "centre_eV": -14.0, "lower_mark_eV": -14.1, "upper_mark_eV": -13.7}, "Zn 3d": {"electrons_per_atom": 10.0, "centre_eV": -7.77, "lower_mark_eV": -8.1, "upper_mark_eV": -7.5}, "Sn 5s": {"electrons_per_atom": 1.6, "centre_eV": -7.42, "lower_mark_eV": -9.4, "upper_mark_eV": -3.2}, "Sn 5p": {"electrons_per_atom": 3.4, "centre_eV": -2.54, "lower_mark_eV": -6.8, "upper_mark_eV": -0.7}}, "states_at_the_fermi_level_per_eV_per_atom": 0.25, "mean_states_per_eV_per_atom_in_ranges_from_the_fermi_level": {"−1.5 to 0 eV": 0.42, "−0.3 to 0 eV": 0.24, "0 to 0.3 eV": 0.29, "0 to 1.5 eV": 0.42}, "shares_at_the_fermi_level_percent": {"Sn 5p": 59, "Ba 5d": 24, "Sn 5s": 8, "Zn 3d": 1, "the rest": 9}, "states_at_the_fermi_level_per_eV_per_atom_of_its_element": {"Ba 5d": 0.23, "Zn 3d": 0.008, "Sn 5s": 0.039, "Sn 5p": 0.29}}, "ground_state": {"method": "r²SCAN", "program": "our DFT code", "energy_above_hull_meV_per_atom": 15, "magnetic_order": "none"}, "notes_on_the_results": {"notes": ["Within 1.5 eV of the Fermi level the density of states, per eV and atom and averaged over about 0.1 eV, is highest (0.71) at the lower end of that range. Within 1.5 eV of the Fermi level it is lowest (0.23) at −0.10 eV."]}, "run_times": {"this_property": ["Our DFT code, r²SCAN single point with density of states, 2 runs (8 atoms, 392 k-points, 14×14×14 k-mesh for the density of states): 32 to 42 s each on 16 vCPUs (AMD EPYC).", "Of these, the runs added for the analysis of the shells (methods run: r²SCAN) used 11 vCPU-minutes.", "Of these, the runs added for the analysis of the Fermi level (methods run: r²SCAN) used 8.5 vCPU-minutes.", "A calculation may also rest on runs that weren't added for it."]}}